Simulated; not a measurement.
{"formula": "Li2CaTiO4", "space_group": "I-42m", "property": "refractive index and optical absorption", "method": {"name": "r²SCAN by independent particles, moved to HSE06's gap, without excitons, local fields, phonons or spin–orbit coupling", "program": "dft", "known_error": "In our tests on 54 crystals with direct gaps over 1.2 eV, it missed the refractive index measured below the gap by 3% on average, while Abbe numbers were about a quarter too high, and absorption near the edge was often only half the measured."}, "notes": ["The onsets share the error of HSE06's gap. In our tests on 35 oxides of early transition metals to which it gave over 4 eV, HSE06's gap was always wider than the measured one, mostly an edge of absorption, by 1.0 eV on average.", "Coordinates of k are in the reciprocal axes of the conventional cell.", "The remaining notes are on the crystal's structure and ground state.", "In a wide-gap oxide of Ti, V, Nb, Ta, Mo or W, the gap in r²SCAN is typically 0 to 15% below the measured edge of absorption, by our tests."], "values": {"refractive_index_at_long_wavelengths": 1.85, "electronic_permittivity": 3.44, "refractive_index_at_589_nm": 1.89, "refractive_index_at_589_nm_by_polarisation": {"across c": 1.89, "along c": 1.88}, "birefringence_at_long_wavelengths": 0.012, "birefringence_at_589_nm": 0.014, "abbe_number": 41, "onset_of_direct_absorption_at_1_per_μm_eV": 6.46, "onset_above_band_gap_eV": 0.21, "onset_of_direct_absorption_at_10_per_μm_eV": 6.7, "direct_absorption_at_589_nm_per_μm": 0, "efficiency_of_an_ideal_solar_cell_0.5_μm_thick_by_direct_absorption_percent": 0.0}, "structure": {"cell": {"a": 5.171, "c": 6.644}, "sites": [["Li", "4d", 0, 0.5, 0.25], ["Ca", "2a", 0, 0, 0], ["Ti", "2b", 0, 0, 0.5], ["O", "8i", 0.2079, 0.2079, 0.3485]], "relaxed_in": "r²SCAN", "starting_structure": "a calculated one, made by putting other elements into a structure from the Materials Project or the Crystallography Open Database and relaxing it with the learned potential PET-OMat"}, "ground_state": {"method": "r²SCAN", "program": "dft", "energy_above_hull_meV_per_atom": 25, "magnetic_order": "none"}, "notes_on_the_results": {"notes": ["Every transition is moved up by 1.28 eV, which makes the least direct gap 6.26 eV, as in HSE06. That is also its band gap, to within 0.02 eV.", "The transition across r²SCAN's least direct gap, at the zone-boundary point k = (0, 0, 1), is forbidden or nearly so: its Kane energy 2|p|²/m is under 0.01 eV. The first transition at that point whose mean Kane energy is 1 eV or more lies 0.68 eV higher.", "The polarisations' onsets lie close together: their spread, from where one reaches 1 per μm to where all do, is 0.03 eV.", "Up to 13 eV, the mean ε₂, smoothed by 0.1 eV, has peaks of 4.0 at 7.1 eV, 7.9 at 8.1 eV and 7.4 at 8.8 eV."]}, "run_times": {"this_property": ["HSE06 single point with band energies (8 atoms, 75 k-points, bands at 5 k-points): 7 s on 16 vCPUs (AMD EPYC).", "r²SCAN single point with independent-particle optics (8 atoms, 192 k-points, 48-point k-mesh for the optics, 58 bands, k·p interpolation between the k-points): 27 s on 4 vCPUs (Intel Xeon).", "r²SCAN single point with independent-particle optics (8 atoms, 192 k-points, 1 k-point for the optics, 25 empty bands): 12 s on 4 vCPUs (Intel Xeon).", "Together these used 4.5 vCPU-minutes."]}}